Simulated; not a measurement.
{"formula": "Ca2NiIO6", "space_group": "P2_1/c", "property": "relaxed structure and formation energy", "method": {"name": "r²SCAN+U (U = 2.4 eV on Ni)", "program": "dft", "known_error": "On oxides and halides with a U in our tests, it missed measured formation enthalpies by 0.03 eV per atom and volumes by 1% on average. Its competing phases and elements may have used any of our builds. Put on one zero, their energies agreed within 0.13 meV per atom in nine of ten, but about one magnetic run in fifty ended in another state."}, "notes": ["A learned potential took the relaxation's first steps, and DFT finished it. No distortion of lower symmetry was looked for, except any that an order of spins or orbitals brings, so the crystal may be unstable against one.", "The values with spin–orbit coupling rest on a further run, with no atom moved and the spins started along c. All the others leave it out.", "The hull is built from a list of measured and predicted phases of these elements, in the same method. Most of those were relaxed by a learned potential and then loosely by DFT, which in a few left the potential's cell as it was.", "The energies of the metals with a U, and of O₂, F₂ and Cl₂, each have a shift that is fitted to measured formation enthalpies.", "The states at the Fermi level are averaged over about 0.1 eV.", "A label such as O1 counts that element's sites, in the structure's order.", "The formation energy is relative to fcc Ca, Ni's fitted energy, solid I₂ and O₂'s fitted energy.", "Our list of phases has no other structure of this formula, so none was compared.", "r²SCAN+U can choose the wrong magnetic order, or give one to a crystal that really has none."], "caution": "Some of these results are doubtful; see the notes after them.", "structure": {"cell": {"a": 5.461, "b": 5.644, "c": 9.463, "beta": 124.67}, "sites": [["Ca", "4e", 0.233, 0.0566, 0.748], ["Ni", "2a", 0, 0, 0], ["I", "2d", 0.5, 0, 0.5], ["O", "4e", 0.1581, 0.1973, 0.4524], ["O", "4e", 0.2542, 0.7098, 0.4477], ["O", "4e", 0.3516, 0.0337, 0.2543]], "relaxed_in": "r²SCAN+U (U = 2.4 eV on Ni)", "before_relaxation": {"source": "a calculated one from the Alexandria database", "space_group": "P2_1/c", "cell": {"a": 5.518, "b": 5.697, "c": 9.569, "beta": 124.7}, "sites": [["Ca", "4e", 0.233, 0.0557, 0.7479], ["Ni", "2a", 0, 0, 0], ["I", "2d", 0.5, 0, 0.5], ["O", "4e", 0.1577, 0.1977, 0.4513], ["O", "4e", 0.2524, 0.7102, 0.4461], ["O", "4e", 0.3541, 0.0359, 0.2548]]}}, "values": {"formation_energy_eV_per_atom": -1.813, "energy_above_hull_meV_per_atom": 116, "band_gap_eV": 0.0, "states_at_fermi_level_per_eV_per_atom": 0.08, "unenhanced_sommerfeld_coefficient_mJ_per_K2_per_mol_of_atoms": 0.19, "density_g_per_cm3": 5.01, "volume_Å3_per_atom": 12.0, "magnetic_order": "ferromagnetic", "kind_of_order_is_decided_in_this_method": true, "net_moment_μB_per_formula_unit": 1.08, "formation_energy_with_spin_orbit_eV_per_atom": -1.804, "band_gap_with_spin_orbit_eV": 0.0, "states_at_fermi_level_with_spin_orbit_per_eV_per_atom": 0.08, "dimensions_of_bonding": 3, "is_polar": false, "nearest_neighbours_Å": {"I–O": 1.99, "Ni–O": 2.06, "Ca–O": 2.34}, "neighbours": {"Ca": "8 O at 2.34 to 2.78 Å [1 more O at 3.22 Å]", "Ni": "6 O (2 at 2.06, 2 at 2.08 and 2 at 2.09 Å) [NiO₆ octahedron]", "I": "6 O at 1.99 Å [IO₆ octahedron]", "O1": "1 I at 1.99 Å, 1 Ni at 2.08 Å (I–O–Ni 150°) and 3 Ca (1 at 2.37, 1 at 2.60 and 1 at 2.71 Å)", "O2": "1 I at 1.99 Å, 1 Ni at 2.09 Å (I–O–Ni 148°) and 3 Ca (1 at 2.37, 1 at 2.58 and 1 at 2.78 Å)", "O3": "1 I at 1.99 Å, 1 Ni at 2.06 Å (I–O–Ni 148°) and 2 Ca at 2.34 and 2.39 Å"}, "shortest_distances_of_other_pairs_Å": {"Ca–Ni": 3.16, "Ca–Ca": 3.81}, "lowest_mixture_of_other_formulas": [{"formula": "Ca5I2O12", "space_group": "P2_1/c", "share_of_atoms": 0.739, "formation_energy_eV_per_atom": -2.194, "structure_is_by_analogy": true}, {"formula": "NiO", "space_group": "Fm-3m", "share_of_atoms": 0.2, "formation_energy_eV_per_atom": -1.234, "structure_is_from": "the Materials Project"}, {"formula": "Ca(IO3)2", "space_group": "P2_1/c", "share_of_atoms": 0.05, "formation_energy_eV_per_atom": -1.216, "structure_is_from": "the Materials Project"}, {"formula": "I2", "share_of_atoms": 0.011}], "energy_above_that_mixture_meV_per_atom": 116}, "notes_on_the_results": {"notes": ["Through its 8 O, Ca shares faces with 1 Ni and 1 I, edges with 4 Ca, 2 Ni and 2 I, and corners with 6 Ca, 1 Ni and 1 I. Through its 6 O, Ni shares faces with 2 Ca, edges with 4 Ca, and corners with 2 Ca and 6 I. Through its 6 O, I shares faces with 2 Ca, edges with 4 Ca, and corners with 2 Ca and 6 Ni.", "The relaxed crystal is itself among the listed phases, one from Alexandria.", "Occupations of the d shells' natural orbitals, out of 1 for each spin, with U = 2.4 eV on Ni: Ni, majority 1.00 × 3, 0.98 × 2 and minority 1.00 × 3, 0.17 × 2.", "The electrons with a U may settle in several states, and this is the lowest that a search found in this cell.", "It has no gap, as the valence and conduction bands overlap, by at least 0.47 eV.", "With spin–orbit coupling it has no gap, as the valence and conduction bands, of both spins together, overlap by at least 0.49 eV. Without it there is none, as they overlap by at least 0.47 eV. The two overlaps come from different k-points, so a change in them needn't all be the coupling's.", "The crystal comes out as a metal with its U, which suits insulators: a U favours moments, and an order of charges or orbitals that would open a gap can be missed."]}, "run_times": {"relaxation_and_ground_state": ["The learned potential PET-OMat, first guess at the structure, which DFT may not use (20 atoms): 7 s on 4 vCPUs (AMD EPYC).", "r²SCAN+U single point, 5 runs (20 atoms): from 15 s (24 k-points, spin-polarised, light settings) to 29 s (36 k-points, spin-polarised) on 4 vCPUs (Intel Xeon), summing to 1.8 min.", "r²SCAN+U single point, 16 runs (spin-polarised): from 10 s (20 atoms, 128 k-points, light settings) to 4.0 min (40 atoms, 196 k-points) on 16 vCPUs, summing to 14 min.", "r²SCAN+U search for the lowest filling of the orbitals, 2 runs (20 atoms, 12 k-points, spin-polarised, light settings): 24 to 25 s each on 4 vCPUs (Intel Xeon).", "r²SCAN+U relaxation, 4 runs (spin-polarised): from 36 s (20 atoms, 72 k-points, 5 steps) to 2.8 min (40 atoms, 100 k-points, 6 steps) on 16 vCPUs, summing to 5.4 min.", "r²SCAN+U single point with band energies, 3 runs (20 atoms, 378 k-points, spin-polarised): from 47 s (bands at 10 k-points) to 58 s (bands at 272 k-points) on 16 vCPUs, summing to 2.6 min.", "r²SCAN+U single point with density of states (20 atoms, 72 k-points, 576-point k-mesh for the density of states, spin-polarised): 47 s on 16 vCPUs (Intel Xeon).", "r²SCAN+U+SOC single point with density of states (20 atoms, 72 k-points, 576-point k-mesh for the density of states): 94 s on 16 vCPUs (AMD EPYC).", "r²SCAN+U+SOC single point with band energies (20 atoms, 72 k-points, bands at 16 k-points): 89 s on 16 vCPUs (Intel Xeon).", "Together these used 7.0 vCPU-hours."]}}